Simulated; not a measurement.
{"formula": "La5FeAg2", "space_group": "Pbam", "property": "orbital make-up of the electronic states", "method": {"name": "r²SCAN, with Löwdin's projections of the states", "program": "our DFT code", "known_error": "In our tests on 61 crystals, our DFT code and VASP agreed within 0.05 eV on a centre and 1 point on a share nine times in ten, but another choice of orbitals often changes a share by 10 to 60% of itself, and typically moves a centre by 0.1 eV, or by 0.3 for an early metal's d and 0.7 for a metal's p."}, "notes": ["Our DFT code projects the states on free atoms' orbitals, made orthogonal by Löwdin's method, and our own script averages over energy, so counts and shares are approximate.", "A shell's centre is the mean energy of the middle 80% of its filled states, over all its element's atoms, and its marks are the means around their 10% and 90% points. Its count includes its share of the bonds, so a formally empty shell has one too.", "Energies are from the Fermi level, and states are counted down to −12 eV, or −17 for La 5d. A shell may have gaps between its marks, so its centre is a mean and needn't be a level. Weight in a distant band can pull a mark far out, and the centre too.", "Densities of states are of both spins, and are converged to about 5%, except beside narrow peaks and in dips. Those at the Fermi level are averaged over about 0.1 eV, so beside a steep edge they take in its tail.", "The rest of the states lies in shells that aren't named, such as most elements' outer s, or in no orbital, as between the atoms. Most metals' empty p shells aren't projected on, so their neighbours' counts and shares take in part of that weight.", "The d shell of La is wide enough to take in part of the neighbours' states, so its weight in the filled states and at the Fermi level can be too high.", "The f shell of La is empty in the free atom, so its count is mixed in from other states, and its weight in the filled states and at the Fermi level depends much on the projection.", "The remaining notes are on the crystal's structure and ground state.", "r²SCAN puts the magnetic metals Cr, Fe and Co too low in energy beside many of their compounds, so one that has been made can seem unstable, most of all where that element is among its competing phases.", "r²SCAN can give a metal moments that are too large, or that the real one lacks, and can choose the wrong order."], "caution": "The crystal's structure or ground state is in some doubt; see the notes after the results.", "values": {"filled_shells": {"La 5d": {"electrons_per_atom": 2.3, "centre_eV": -1.31, "lower_mark_eV": -3.5, "upper_mark_eV": -0.2}, "La 4f": {"electrons_per_atom": 0.1, "centre_eV": -1.16, "lower_mark_eV": -3.5, "upper_mark_eV": -0.2}, "Fe 3d": {"electrons_per_atom": 6.9, "centre_eV": -1.54, "lower_mark_eV": -2.2, "upper_mark_eV": -0.7}, "Ag 4d": {"electrons_per_atom": 9.7, "centre_eV": -5.16, "lower_mark_eV": -5.3, "upper_mark_eV": -5.0}}, "states_at_the_fermi_level_per_eV_per_atom": 0.82, "mean_states_per_eV_per_atom_in_ranges_from_the_fermi_level": {"−1.5 to 0 eV": 1.08, "−0.3 to 0 eV": 0.92, "0 to 0.3 eV": 1.05, "0 to 1.5 eV": 1.26}, "shares_at_the_fermi_level_percent": {"La 5d": 68, "La 4f": 7, "Fe 3d": 5, "Ag 4d": 1, "the rest": 19}, "states_at_the_fermi_level_per_eV_per_atom_of_its_element": {"La 5d": 0.9, "La 4f": 0.088, "Fe 3d": 0.31, "Ag 4d": 0.045}}, "structure": {"cell": {"a": 8.037, "b": 11.78, "c": 4.972}, "sites": [["La", "2a", 0, 0, 0], ["La", "4g", 0.1304, 0.3116, 0], ["La", "4h", 0.1853, 0.5777, 0.5], ["Fe", "2c", 0, 0.5, 0], ["Ag", "4h", 0.0833, 0.8398, 0.5]], "relaxed_in": "r²SCAN", "starting_structure": "a calculated one from the Alexandria database"}, "ground_state": {"method": "r²SCAN", "program": "our DFT code", "energy_above_hull_meV_per_atom": 73, "magnetic_order": "antiferromagnetic"}, "notes_on_the_results": {"notes": ["Within 1.5 eV of the Fermi level the density of states, per eV and atom and averaged over about 0.1 eV, is highest (1.64) at +1.30 eV. Within 1.5 eV of the Fermi level it is lowest (0.82) at the Fermi level.", "The remaining notes are on the crystal's structure and ground state.", "The crystal's relaxation moved far from the starting structure."]}, "run_times": {"this_property": ["Our DFT code, r²SCAN single point with density of states, 2 runs (32 atoms, 63 k-points, 312-point k-mesh for the density of states, spin-polarised): 15 to 17 min each on 16 vCPUs (AMD EPYC)."]}}